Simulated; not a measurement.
{"formula": "Ta3C2", "space_group": "R-3m", "property": "vacancy", "of": {"defect": "Ta vacancy", "site": ["Ta", "3a", 0, 0, 0], "charge": 0}, "method": {"name": "r²SCAN supercell, relaxed in a fixed cell", "program": "dft", "known_error": "In 25 pure metals the vacancy's energy was 0.3 eV from the measured one on average and up to 1.1 eV off; no alloy or metallic compound was checked, and of magnetic compounds only two oxides, whose O vacancies were 0.3 and 0.9 eV too high."}, "notes": ["It is in a supercell of 60 atoms that repeats every 9.4 Å.", "In the compound the chemical potential of Ta is at most its element's, and wherever it is lower, the vacancy costs less by as much.", "An element's sites are numbered in the order in which the structure lists them.", "The values leave out spin–orbit coupling."], "values": {"formation_energy_with_its_atom_put_in_its_element_eV": 4.09, "the_same_with_no_atom_moved_eV": 4.7, "element_as": "bcc Ta (space group Im-3m)", "change_of_net_moment_muB": 0.0}, "structure": {"cell": {"a": 3.134, "c": 22.419}, "sites": [["Ta", "3a", 0, 0, 0], ["Ta", "6c", 0, 0, 0.2207], ["C", "6c", 0, 0, 0.3919]], "relaxed_in": "r²SCAN", "starting_structure": "a calculated one from the Alexandria database"}, "ground_state": {"method": "r²SCAN", "program": "dft", "energy_above_hull_meV_per_atom": 3, "magnetic_order": "none"}, "notes_on_the_results": {"notes": ["Of the sites that DFT relaxed, the cheapest is Ta1. The energy with no atom moved is rough, since it adds the gain by relaxing as found on the relaxation's coarser k-points.", "Relaxing moves the nearest atoms: 6 C by 0.05 Å outwards.", "The final run's finer k-points lowered the vacancy's energy by 0.11 eV, which is included. A learned potential (PET-OMat) gave DFT its first guesses, and found no other low minimum by pushing the atoms around this vacancy. Two further starting structures for DFT had two opposite C inside the vacancy as a dimer, which published calculations find lowest in rock-salt carbides of Ti, Zr, Hf and V, though not of Nb or Ta (Smirnova et al., arXiv:2310.04841). Those gave no lower form. Also relaxed: Ta2, 0.37 eV higher (its largest move is Ta's 0.07 Å); Ta1 from a starting structure with a dimer, 7.10 eV higher (its largest move is C's 2.05 Å and its shortest new contact is C–C at 1.57 Å); Ta1 from a starting structure with a dimer, 7.61 eV higher (its largest move is C's 2.36 Å and its shortest new contact is C–C at 1.49 Å). That comparison is only on the relaxation's coarser k-points."]}, "run_times": {"this_property": ["The learned potential PET-OMat, relaxations of a supercell with a vacancy (59 atoms, 2 defect positions): 25 s on 16 vCPUs (AMD EPYC).", "r²SCAN relaxation in a fixed cell, 5 runs (3×3×3 k-mesh): from 22 s (60 atoms, 4 steps) to 59 s (59 atoms, 6 steps) on 16 vCPUs (Intel Xeon), summing to 3.7 min.", "r²SCAN single point, 12 runs: from 22 s (59 atoms, 3×3×3 k-mesh) to 75 s (59 atoms, 3×3×3 k-mesh, spin-polarised) on 16 vCPUs (Intel Xeon), summing to 10 min.", "r²SCAN single point (5 atoms, 324 k-points): 8 s on 4 vCPUs (Intel Xeon).", "Together these used 3.8 vCPU-hours.", "Its runs, timed or not, include those on the perfect crystal, but not any shared ones behind its element's energy."]}}